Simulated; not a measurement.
{"formula": "RbSbS2", "space_group": "P-1", "property": "point defect", "of": {"defect": "Sb vacancy", "site": ["Sb", "2i", 0.3051, 0.4161, 0.8463]}, "method": {"name": "r²SCAN+rVV10 supercell at one k-point, searched from several starting structures in PBEsol, corrected for its size, and set against HSE06's band edges", "program": "VASP 6.6.1, with our DFT code for the band edges and the permittivity, and pydefect 0.10.1 for the correction"}, "notes": ["Charges from +3 to −3 were calculated, in a supercell of 48 atoms whose images lie 10.2 Å apart. There, at one mean-value k-point, away from Γ, VASP relaxed 50 defect structures with PBEsol, and then, with r²SCAN+rVV10, the best at each charge that the defect held. A relaxation stops, often at its first step in the second functional, once it is predicted to gain under 4 meV more in the first or 8 meV in the second, and that gain is counted. One that runs out of steps may have up to 50 meV left. The size correction (after Kumagai and Oba) uses a static permittivity of 6 to 46 by axis. Of two sites it is on the one that is lowest at a charge of −3, by 0.51 eV in PBEsol. Its other charges were started only there, and on another site its levels may differ.", "The remaining notes are on the crystal's structure and ground state.", "A measured crystal that otherwise matches it is reported with a distortion to a lower symmetry, which the calculated one lacks.", "The gap in r²SCAN+rVV10 is typically 20 to 30% too narrow, by our tests."], "caution": "Some of these results are doubtful; see the notes after them.", "values": {"host_band_gap_eV": 2.69, "stable_charges": [3, 1, -1, -3], "further_charges_may_be_stable": true, "transition_levels": [{"charges": "+3/+1", "above_valence_band_eV": 0.12, "below_conduction_band_eV": 2.58}, {"charges": "+1/-1", "above_valence_band_eV": 1.14, "below_conduction_band_eV": 1.56}, {"charges": "-1/-3", "above_valence_band_eV": 1.66, "below_conduction_band_eV": 1.04}], "formation_energy_with_fermi_level_at_valence_band_top_eV": {"+3": -0.25, "+1": -0.02, "-1": 2.25, "-3": 5.56}, "formation_energy_with_fermi_level_in_mid_gap_eV": 0.9, "growth_for_these_energies": {"favours_the_defect": "most", "chemical_potentials_from_elements_at_0_K_eV": {"Sb": -0.86}, "in_equilibrium_with": ["solid Rb₃SbS₄ from the Materials Project", "solid RbSb₂S₄ (structure by analogy)"]}, "opposite_growth": {"chemical_potentials_from_elements_at_0_K_eV": {"Sb": 0.0}, "in_equilibrium_with": ["elemental Sb"], "adds_to_formation_energy_eV": 0.86}}, "structure": {"cell": {"a": 6.45, "b": 6.467, "c": 12.095, "alpha": 101.11, "beta": 99.47, "gamma": 103.97}, "sites": [["Rb", "2i", 0.1702, 0.4361, 0.3466], ["Rb", "2i", 0.2118, 0.8907, 0.0778], ["Sb", "2i", 0.2843, 0.9877, 0.5868], ["Sb", "2i", 0.3051, 0.4161, 0.8463], ["S", "2i", 0.2611, 0.0235, 0.8179], ["S", "2i", 0.2915, 0.3754, 0.6239], ["S", "2i", 0.3056, 0.4226, 0.0922], ["S", "2i", 0.3285, 0.983, 0.3665]], "relaxed_in": "r²SCAN+rVV10", "starting_structure": "a calculated one from the Materials Project"}, "ground_state": {"method": "r²SCAN+rVV10", "program": "our DFT code", "energy_above_hull_meV_per_atom": 0, "magnetic_order": "none"}, "notes_on_the_results": {"notes": ["Aligned by the mean electrostatic potential, HSE06's valence-band top lies 0.31 eV below r²SCAN+rVV10's, and its conduction-band bottom 0.26 eV above r²SCAN+rVV10's, whose gap is 2.13 eV with the supercell's settings. These values leave out spin–orbit coupling, which hardly changes the ground state's gap. Unless it is said below, a deep level stays put while those edges move, so its depth changes by that edge's shift.", "The level (+3/+1) is where those two charges cross, but the charge +2 may be stable between them, since its electron might trap itself in so polar a crystal, and no distortion that would trap it was calculated. The charge of +1 may not be stable at all, since the state at a charge of +2 may lie lower. The level (+1/−1) is where those two charges cross, but the charge 0 may be stable between them, since its hole might trap itself in so polar a crystal, and no distortion that would trap it was calculated. The charge of +1 may not be stable at all, since the state at a charge of 0 may lie lower. The level (−1/−3) takes more than one electron at once (negative U), and there the charge −2 lies 0.17 eV higher with its hole self-trapped (and its self-interaction taken out).", "At a charge of −3, one S atom nearby moves 1.1 Å away from the site, and then has 2 Sb at 2.47 to 3.06 Å and 3 Rb at 3.24 to 3.31 Å. At a charge of −1, one S atom nearby moves 1.7 Å towards the site, and then has 1 S at 2.05 Å, while one other S atom moves 0.9 Å away from the site. At a charge of +1, one S atom nearby moves 2.4 Å, into the empty site, and then has 2 S at 2.06 to 2.09 Å. At a charge of +3, one S atom nearby moves 1.8 Å towards the site, and then has 2 S at 2.02 to 2.11 Å, while one other S atom moves 1.4 Å, and 4 atoms have between them formed 3 S–S bonds of 2.02 to 2.11 Å.", "The following capture's numbers are only for information, and aren't settled, since one of its two states is never stable. At a charge of −2 the defect can capture an electron from the conduction-band bottom, which frees 1.20 eV. The atoms then move, by 7.1 amu^½ Å in mass-weighted distance, and give 0.74 eV to phonons, so the emission peaks at 0.46 eV. Of that relaxation, 0.25 eV is the correction for the cell's size, mostly for the ions' polarisation beyond it. The motion and its forces are only those within the cell. By the forces that set off that motion, the phonons' mean energy is 27 meV, and so the Huang–Rhys factor is 27. That makes the band 0.33 eV wide at half its height in the cold, and 0.48 eV at 300 K. The two states' parabolas cross 0.07 eV up, which is the classical barrier to capture without light. Any error in HSE06's gap passes into these energies. This capture is at the level (−2/−3), 1.49 eV above the valence-band top and 1.20 eV below the conduction-band bottom. That isn't among the levels above, since the state at a charge of −2 misses being stable by 0.17 eV where it comes nearest. In that state the hole traps itself. 27% of its orbital is on one S, with 25% on one Sb and 31% in all on two more S, up to 5.2 Å away. The first S's bond to Sb, of 2.39 Å, lengthens by 0.01 Å, and its 4 bonds to Rb, of 3.21 to 3.37 Å, change by between −0.06 and +0.15 Å. The S moves 0.21 Å relative to those neighbours.", "At a charge of +3, +1 and −3 at least one starting structure didn't settle, or rearranged the whole cell, and is left out. At a charge of −1 or above, the vacancy's holes can bond the anions around it in many ways. So further starting structures brought those anions together, or moved one towards the empty site. The most promising new structures, if any, were also relaxed in r²SCAN+rVV10, and count where it finds them clearly lower. A still lower one isn't ruled out.", "These further numbers aren't settled. States at a charge of +2 and 0 aren't counted, since this method can't put a further, loosely held hole on the same footing as the trapped first one. If they are counted, then by r²SCAN+rVV10's own states, at +3, +2, +1, 0, −1, −2 and −3, without the trapped one, the metastable (+3/+2) lies 0.34 eV above the valence-band top, and the metastable (0/−1) lies 0.60 eV above the valence-band top. A carrier in a wide orbital is counted from its band edge there, and moves with it from r²SCAN to HSE06. The energy of so spread a hole depends on the cell. At its one k-point, the perfect crystal's highest filled level lies 0.06 eV below the valence-band top.", "With the Fermi level at the valence-band top, the formation energy is 4.07 eV at a charge of −2. By these runs that charge is never stable.", "With the Fermi level less than 0.08 eV above the valence-band top, or less than 0.84 eV below the conduction-band bottom, its energy is below zero, so it would form until it had pushed the Fermi level back.", "The level (+3/+1) lies inside r²SCAN's own valence band, and would leave the gap if it moved with that edge to HSE06's. By this method, the last hole at a charge of +3 is bound hardly more deeply, if at all, than one that traps itself in the perfect crystal, which gains 0.34 eV with its self-interaction avoided. So it may belong or pass to the host, and that charge may not be stable. Only the nearest neighbours are listed, so longer bonds may be left out. HSE06 often makes so wide a gap too narrow, by a few tenths of an eV or, in the widest, by over 2 eV, so levels may lie further from one edge or both than is given, and one just inside the true gap may be missed. The edges' error also passes into the formation energies of charged states, and of those with a shallow or localised carrier.", "The remaining notes are on the crystal's structure and ground state.", "Only estimates put some other structures of this formula higher, so one may still be lower. They rest partly on a stored DFT result in our DFT code's r²SCAN, shifted by a fit to the scale of our DFT code's r²SCAN+rVV10, and partly on a structure that a learned potential relaxed, and DFT didn't."], "on_the_method": {"known_error": "This sort of defect wasn't checked systematically, but donors' levels deeper than 0.1 eV were 0.4 eV from measured ones on average, and anion vacancies' 0.6 eV; formation energies were 0.5 eV off for Schottky and Frenkel pairs, nearly all in halides, and a like calculation of neutral oxygen vacancies was 0.8 eV off."}}, "run_times": {"this_property": ["Our DFT code, r²SCAN single point (16 atoms, 24 k-points): 12 s on 4 vCPUs (AMD EPYC).", "Our DFT code, r²SCAN single point (16 atoms, 100 k-points): 13 s on 16 vCPUs (AMD EPYC).", "Our DFT code, r²SCAN single point with band energies, 3 runs (16 atoms, 24 k-points): from 10 s (bands at 15 k-points) to 16 s (bands at 109 k-points) on 16 vCPUs (AMD EPYC), summing to 38 s.", "Our DFT code, HSE06 single point with band energies (16 atoms, 24 k-points, bands at 4 k-points): 2.9 min on 32 vCPUs (Intel Xeon).", "Our DFT code, r²SCAN single point with band energies (16 atoms, 50 k-points, bands at 4 k-points): 7 s on 16 vCPUs (AMD EPYC).", "Our DFT code, r²SCAN DFPT Γ-point phonons, permittivity and Born charges with their ground state (16 atoms, 40 k-points, further k-points of its own for the field's response): 43 s on 16 vCPUs (AMD EPYC).", "Our DFT code, r²SCAN DFPT Γ-point phonons with their ground state (16 atoms, 160 k-points): 4.2 min on 16 vCPUs (Intel Xeon).", "pydefect, finite-size charge corrections, 65 runs: 2 to 5 s each on 4 vCPUs, summing to 2.7 min.", "Its runs, timed or not, include those on the perfect crystal, and any on an element, but not those behind its hull of competing phases."]}}